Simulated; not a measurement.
{"material": "amorphous SiO₂/largely crystalline HfO₂ with an oxide layer of 75% Sc and 25% Y", "family": "dipole layers between amorphous silica and largely crystalline hafnia", "design": {"dopant": "Y", "codopant": "Sc", "share": 75}, "added_cations_1e14_per_cm2": {"Sc": 5.44, "Y": 1.81}, "method": "Learned potentials made this structure. NEP89 quenched the two films, and PET-MAD relaxed them, and then, with every mass set to 25 u, melted the middle of the stack at 5000 K, held it at 3200 K for 4.5 ps, cooled it to 1400 K in 9 ps and then to 100 K, and relaxed it. r²SCAN at 500 eV (PAW, Γ point, dipole correction) then relaxed it for up to 12 steps, towards 0.12 eV/Å. Atoms tagged 0 stayed where the potentials put them, and those tagged 2 moved as one body. The undoped stacks' and crystalline oxides' values were calculated beforehand in the DFT code, with the same PAW files. A threshold shift is the vacuum step of a blank, which is the same stack with a layer of HfO₂, less this stack's.", "check_against_measurements": "This method missed its check: for six elements, differences between mean shifts were 0.32 V off, where 0.25 was allowed and predicting no change gives 0.44. That supports a large change's direction, and not its size. The other quantities are unchecked. Measured with Sc alone, in other stacks: −0.05 V for a whole film of its oxide, with fixed charge taken out (Adachi et al., ECS Transactions 11(4), 157, 2007). Measured with Y alone, in other stacks: −0.14 V for 0.1 nm of its oxide, and −0.22 V for 0.7 nm (Zheng et al., IEEE Transactions on Electron Devices, 2022).", "limits": "There is no silicon channel, gate metal or fixed charge, and the layer was put at the interface by hand. The potentials have no explicit long-range electrostatics. PET-MAD's energies favour large dipoles more than r²SCAN's do, so it probably exaggerates differences between layers. The slab's free faces can set its gap. The melt's height is fixed by an assumed volume for each oxide, which the added thickness mostly repeats.", "note": "This is one small glass. Its step scatters from glass to glass by 0.6 to 1.2 V, depending on the layer, so only the mean of many is a prediction. A state's shares are as the DFT code divides it among the atoms, and another division would give other shares.", "zero_of_the_shifts": "The blank only adds HfO₂ to HfO₂, which should shift nothing, yet its vacuum step lies 0.26 ± 0.05 V from that of the stack with no layer, for an unknown cause. So the zero of these shifts is unsure by about that much, and those from the blank were mostly more negative than the measured ones. This layer's mean shift is negative from the blank and positive from the stack with no layer, so the calculation doesn't show which way it moves a threshold.", "threshold_shift_of_all_cells_V": {"mean": -0.136, "standard_error": 0.066, "cells": 128, "mean_from_the_stack_with_no_layer": 0.129}, "r2SCAN": {"vacuum_step_hafnia_less_silica_eV": -1.105, "slab_gap_eV": 4.152, "highest_filled_state_shares": {"O": 0.95, "Si": 0.03, "Hf": 0.0, "Y": 0.0, "Sc": 0.01}, "lowest_empty_state_shares": {"O": 0.34, "Si": 0.0, "Hf": 0.37, "Y": 0.01, "Sc": 0.28}, "threshold_shift_V": 0.651, "largest_force_left_eV_per_angstrom": 0.516, "dopants": {"Sc": {"effective_coordination_number": 4.98, "oxygen_bond_angstrom": 2.085, "share_of_its_oxygens_on_Si": 0.38, "share_of_its_oxygens_on_Hf": 0.69}, "Y": {"effective_coordination_number": 4.89, "oxygen_bond_angstrom": 2.215, "share_of_its_oxygens_on_Si": 0.3, "share_of_its_oxygens_on_Hf": 0.6}}, "Si_O_Si_bridges": 41, "oxygens_on_one_Si": 14, "O_O_bonds": 0}, "structure_from_the_learned_potentials": {"cell_angstrom": [10.5, 10.5, 29.0], "elements": "O O Si Si Si O O O Si O O Si O O Si O Si O Si Si O O O O O Si O Si O O O O Si O Si Si O O Si O O O O Si O O O O O O Si O O Si O O O O O O Si O Si O Si Si O O O Si Si O O O O O O O Hf O O Hf O Hf O Hf Hf O Hf O Hf Hf O O Hf O O O Hf O O O O O O Hf O O Hf O O Hf O O Hf O Hf O Hf O Hf Hf Hf O Hf O Hf O O O Hf O O O O O O O O O Hf O O Hf Y O O O Sc O Sc Y Sc Sc O O O O Sc O O Sc O O", "tags": "11100011100110011011101000011110000000100010011110101111001111101011100022111121112122111221121122212221122111211111211112212211121212112211111211111111111111111111", "positions_angstrom": [[3.183, 0.322, 10.068], [0.191, 1.108, 9.568], [0.864, 6.222, 11.052], [5.177, 0.056, 6.858], [10.236, 8.836, 7.244], [8.065, 0.122, 8.557], [5.474, 0.887, 10.998], [1.048, 0.046, 11.906], [8.251, 9.765, 15.666], [1.141, 4.42, 7.637], [4.697, 5.555, 5.677], [2.034, 3.455, 12.061], [6.97, 0.268, 15.438], [2.021, 5.082, 5.272], [1.091, 3.98, 6.071], [1.064, 7.7, 11.687], [2.102, 8.162, 14.962], [6.965, 6.523, 6.82], [9.464, 0.024, 9.443], [4.646, 3.936, 9.169], [1.231, 6.349, 9.487], [5.476, 10.496, 8.421], [8.149, 6.667, 9.287], [4.266, 1.364, 6.459], [8.49, 2.088, 6.828], [3.159, 6.142, 5.803], [2.283, 10.496, 5.487], [4.671, 0.832, 9.599], [3.325, 3.521, 13.15], [2.11, 2.561, 10.664], [4.203, 1.167, 16.517], [9.384, 10.019, 6.448], [2.674, 8.983, 6.001], [4.204, 9.258, 6.578], [2.622, 1.268, 6.471], [8.585, 3.684, 6.484], [8.774, 4.814, 7.665], [2.877, 6.382, 7.39], [1.842, 1.228, 9.672], [6.706, 0.15, 6.251], [2.934, 7.616, 5.119], [1.292, 8.655, 6.832], [9.578, 9.236, 12.866], [8.154, 0.487, 6.979], [1.854, 2.555, 5.892], [8.725, 10.422, 10.836], [3.186, 4.593, 9.199], [4.773, 1.019, 13.721], [5.154, 4.17, 10.672], [9.471, 7.399, 7.051], [5.912, 1.196, 12.507], [7.084, 4.106, 5.893], [7.626, 4.681, 11.16], [8.655, 0.06, 12.412], [7.07, 0.083, 12.8], [5.719, 5.374, 12.891], [10.009, 3.853, 5.638], [5.543, 4.683, 8.041], [1.568, 9.143, 13.797], [9.82, 5.821, 11.232], [8.273, 6.161, 10.827], [5.411, 8.371, 13.938], [0.671, 9.077, 12.406], [2.164, 1.002, 8.031], [6.229, 4.226, 11.842], [2.068, 5.464, 8.453], [9.239, 1.41, 13.054], [4.599, 2.343, 8.982], [6.442, 2.762, 12.561], [8.352, 6.4, 7.683], [6.032, 5.204, 6.567], [10.206, 9.215, 8.824], [9.545, 3.082, 22.236], [2.039, 9.943, 21.618], [5.478, 8.911, 19.339], [4.914, 3.392, 18.681], [7.795, 6.85, 18.539], [5.213, 6.471, 18.103], [3.482, 8.343, 22.066], [5.422, 8.885, 16.837], [2.024, 2.763, 17.946], [6.124, 7.014, 19.871], [10.123, 8.426, 23.881], [5.879, 3.346, 20.587], [2.07, 1.348, 23.542], [3.25, 1.306, 21.88], [7.027, 6.928, 13.699], [5.164, 5.436, 20.922], [3.678, 2.459, 14.979], [4.299, 3.125, 22.032], [8.856, 1.163, 22.032], [0.896, 10.319, 19.898], [0.486, 8.381, 19.512], [6.98, 4.499, 22.777], [6.079, 10.244, 20.91], [9.973, 3.279, 18.238], [9.936, 6.776, 21.995], [7.382, 7.489, 23.808], [6.107, 6.363, 22.856], [3.15, 9.025, 15.842], [10.05, 9.918, 21.741], [1.674, 3.298, 21.743], [2.15, 8.394, 23.696], [7.049, 1.76, 21.174], [2.717, 6.713, 14.534], [0.796, 6.669, 23.456], [1.893, 6.558, 21.758], [9.931, 1.382, 20.209], [5.33, 4.642, 17.067], [7.324, 4.386, 17.231], [2.062, 4.773, 23.766], [3.612, 1.577, 18.414], [2.419, 4.77, 19.906], [0.803, 7.612, 15.76], [8.594, 0.541, 18.698], [7.877, 9.806, 19.975], [8.889, 4.986, 21.997], [3.435, 4.452, 15.919], [0.988, 3.291, 19.714], [0.499, 4.329, 15.524], [1.465, 6.565, 19.619], [3.193, 4.919, 22.057], [0.682, 3.131, 23.437], [8.229, 9.407, 17.304], [8.552, 8.286, 22.402], [10.065, 1.166, 23.724], [3.811, 8.468, 18.116], [10.233, 4.941, 20.247], [3.214, 7.802, 20.097], [7.549, 10.079, 22.4], [5.024, 9.817, 15.122], [10.086, 4.957, 23.777], [2.787, 10.136, 18.568], [5.566, 8.134, 21.619], [7.598, 6.734, 21.327], [1.794, 1.725, 15.167], [4.111, 6.509, 23.118], [4.477, 10.267, 22.304], [7.639, 4.335, 20.117], [4.766, 1.241, 20.144], [8.818, 4.949, 18.571], [2.158, 1.534, 20.114], [5.754, 6.145, 15.516], [0.857, 10.016, 23.33], [9.5, 3.81, 13.869], [0.043, 6.113, 17.936], [7.613, 7.234, 11.821], [9.102, 2.507, 15.568], [0.416, 2.619, 16.529], [1.763, 5.059, 11.738], [0.543, 0.883, 13.769], [10.221, 8.403, 17.434], [7.25, 2.332, 16.194], [4.223, 5.477, 14.27], [0.008, 0.081, 18.069], [7.856, 8.208, 15.191], [8.314, 5.537, 14.091], [0.797, 2.881, 12.91], [1.558, 5.752, 16.314], [5.568, 3.269, 15.482], [9.743, 10.224, 15.341], [6.755, 7.467, 16.871], [2.469, 6.945, 17.83], [7.222, 1.666, 18.005]]}, "structure_after_r2SCAN": {"cell_angstrom": [10.5, 10.5, 29.0], "elements": "O O Si Si Si O O O Si O O Si O O Si O Si O Si Si O O O O O Si O Si O O O O Si O Si Si O O Si O O O O Si O O O O O O Si O O Si O O O O O O Si O Si O Si Si O O O Si Si O O O O O O O Hf O O Hf O Hf O Hf Hf O Hf O Hf Hf O O Hf O O O Hf O O O O O O Hf O O Hf O O Hf O O Hf O Hf O Hf O Hf Hf Hf O Hf O Hf O O O Hf O O O O O O O O O Hf O O Hf Y O O O Sc O Sc Y Sc Sc O O O O Sc O O Sc O O", "tags": "11100011100110011011101000011110000000100010011110101111001111101011100022111121112122111221121122212221122111211111211112212211121212112211111211111111111111111111", "positions_angstrom": [[3.171, 0.283, 10.054], [0.218, 1.06, 9.632], [0.872, 6.054, 11.09], [5.177, 0.056, 6.858], [10.236, 8.836, 7.244], [8.065, 0.122, 8.557], [5.47, 0.713, 10.997], [0.986, -0.193, 12.134], [8.534, 9.48, 15.773], [1.141, 4.42, 7.637], [4.697, 5.555, 5.677], [2.141, 3.315, 12.098], [7.199, -0.091, 15.487], [2.021, 5.082, 5.272], [1.091, 3.98, 6.071], [0.916, 7.505, 11.794], [2.12, 8.062, 15.165], [6.965, 6.523, 6.82], [9.465, 0.006, 9.462], [4.657, 3.941, 9.195], [1.301, 6.322, 9.552], [5.476, 10.496, 8.421], [8.159, 6.634, 9.283], [4.266, 1.364, 6.459], [8.49, 2.088, 6.828], [3.159, 6.142, 5.803], [2.283, 10.496, 5.487], [4.668, 0.798, 9.608], [3.453, 3.255, 13.114], [2.142, 2.517, 10.645], [4.494, 0.914, 16.515], [9.384, 10.019, 6.448], [2.674, 8.983, 6.001], [4.204, 9.258, 6.578], [2.622, 1.268, 6.471], [8.585, 3.684, 6.484], [8.774, 4.814, 7.665], [2.877, 6.382, 7.39], [1.86, 1.216, 9.652], [6.706, 0.15, 6.251], [2.934, 7.616, 5.119], [1.292, 8.655, 6.832], [9.4, 9.036, 12.917], [8.154, 0.487, 6.979], [1.854, 2.555, 5.892], [8.761, 10.378, 10.864], [3.178, 4.544, 9.153], [4.882, 0.787, 13.742], [5.09, 4.236, 10.723], [9.471, 7.399, 7.051], [5.933, 1.053, 12.483], [7.084, 4.106, 5.893], [7.587, 4.547, 11.048], [8.664, -0.046, 12.447], [7.076, -0.053, 12.803], [5.92, 5.228, 13.013], [10.009, 3.853, 5.638], [5.543, 4.683, 8.041], [1.272, 8.765, 14.006], [9.849, 5.543, 11.104], [8.316, 5.988, 10.767], [5.466, 7.87, 14.113], [0.515, 8.845, 12.575], [2.164, 1.002, 8.031], [6.234, 4.129, 11.838], [2.068, 5.464, 8.453], [9.258, 1.274, 13.138], [4.656, 2.336, 9.054], [6.402, 2.629, 12.492], [8.352, 6.4, 7.683], [6.032, 5.204, 6.567], [10.206, 9.215, 8.824], [10.127, 2.562, 22.344], [2.621, 9.423, 21.725], [6.188, 8.384, 19.409], [5.379, 2.952, 18.702], [8.412, 6.439, 18.586], [5.776, 6.054, 18.233], [4.063, 7.823, 22.174], [5.601, 8.528, 16.856], [2.444, 2.357, 18.054], [6.691, 6.447, 20.001], [10.705, 7.907, 23.988], [6.389, 2.806, 20.652], [2.652, 0.828, 23.65], [3.832, 0.787, 21.987], [7.346, 6.78, 13.718], [5.712, 4.912, 21.05], [3.966, 2.334, 14.921], [4.881, 2.605, 22.14], [9.438, 0.644, 22.139], [1.514, 9.811, 19.965], [1.087, 7.834, 19.763], [7.562, 3.979, 22.884], [6.696, 9.789, 20.986], [10.299, 2.586, 18.36], [10.518, 6.257, 22.103], [7.964, 6.97, 23.915], [6.689, 5.843, 22.963], [3.277, 9.084, 15.631], [10.632, 9.398, 21.849], [2.256, 2.779, 21.85], [2.732, 7.875, 23.804], [7.617, 1.336, 21.345], [2.803, 6.615, 14.764], [1.378, 6.149, 23.564], [2.475, 6.038, 21.865], [10.649, 0.964, 20.358], [5.846, 4.259, 17.068], [7.823, 3.99, 17.242], [2.644, 4.254, 23.873], [4.117, 1.23, 18.436], [2.963, 4.249, 20.055], [1.084, 7.478, 16.276], [9.252, 0.42, 18.719], [8.526, 9.699, 20.042], [9.471, 4.466, 22.105], [3.897, 4.319, 15.885], [1.474, 2.737, 19.869], [0.851, 4.187, 15.653], [2.07, 6.023, 19.729], [3.775, 4.399, 22.164], [1.263, 2.611, 23.544], [8.557, 9.095, 17.388], [9.134, 7.766, 22.51], [10.647, 0.646, 23.832], [4.354, 8.011, 18.391], [10.689, 4.325, 20.356], [3.848, 7.271, 20.247], [8.131, 9.56, 22.508], [5.174, 9.541, 15.154], [10.668, 4.437, 23.885], [3.332, 9.67, 18.704], [6.148, 7.614, 21.726], [8.195, 6.23, 21.42], [2.1, 1.566, 15.17], [4.693, 5.99, 23.225], [5.059, 9.747, 22.412], [8.06, 3.9, 20.107], [5.386, 0.773, 20.198], [9.283, 4.397, 18.618], [2.774, 1.055, 20.207], [6.23, 5.882, 15.698], [1.439, 9.496, 23.438], [9.816, 3.704, 13.985], [0.614, 5.536, 18.171], [7.749, 7.066, 11.815], [9.586, 2.281, 15.588], [0.873, 2.44, 16.548], [1.788, 4.924, 11.818], [0.575, 0.747, 13.921], [10.3, 7.768, 17.984], [7.676, 1.894, 16.122], [4.612, 5.762, 14.506], [0.465, -0.572, 18.247], [8.126, 7.955, 15.261], [8.629, 5.41, 14.05], [0.922, 2.696, 12.949], [1.979, 5.567, 16.438], [5.976, 2.878, 15.562], [9.909, 10.162, 15.391], [7.146, 7.281, 17.034], [3.061, 6.501, 17.964], [7.725, 1.294, 17.945]]}, "run_times": ["melt and quench of 2 cells with the learned potential PET-MAD, 64 runs (164 atoms): 3,015 to 5,520 s each on 4 vCPUs (AMD EPYC, Intel Xeon).", "r²SCAN relaxation, 128 runs (164 atoms): 101 to 997 s each on 16 vCPUs (AMD EPYC, Intel Xeon).", "HSE06 single point, 4 runs (164 atoms): 421 to 898 s each on 16 vCPUs (AMD EPYC, Intel Xeon)."]}